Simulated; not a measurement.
{"formula": "LaRh2PdGa4", "space_group": "R-3m", "property": "orbital make-up of the electronic states", "method": {"name": "r²SCAN, with Löwdin's projections of the states", "program": "our DFT code", "known_error": "In our tests on 61 crystals, our DFT code and VASP agreed within 0.05 eV on a centre and 1 point on a share nine times in ten, but another choice of orbitals often changes a share by 10 to 60% of itself, and typically moves a centre by 0.1 eV, or by 0.3 for an early metal's d and 0.7 for a metal's p."}, "notes": ["Our DFT code projects the states on free atoms' orbitals, made orthogonal by Löwdin's method, and our own script averages over energy, so counts and shares are approximate.", "A shell's centre is the mean energy of the middle 80% of its filled states, over all its element's atoms, and its marks are the means around their 10% and 90% points. Its count includes its share of the bonds, so a formally empty shell has one too.", "Energies are from the Fermi level, and states are counted down to −12 eV, or −17 for La 5d, Ga 4s and Ga 4p. A shell may have gaps between its marks, so its centre is a mean and needn't be a level. Weight in a distant band can pull a mark far out, and the centre too.", "Densities of states are of both spins, and are converged to about 5%, except beside narrow peaks and in dips. Those at the Fermi level are averaged over about 0.1 eV, so beside a steep edge they take in its tail.", "The rest of the states lies in shells that aren't named, such as most elements' outer s, or in no orbital, as between the atoms. Most metals' empty p shells aren't projected on, so their neighbours' counts and shares take in part of that weight.", "The d shell of La is wide enough to take in part of the neighbours' states, so its weight in the filled states and at the Fermi level can be too high.", "The f shell of La is empty in the free atom, so its count is mixed in from other states, and its weight in the filled states and at the Fermi level depends much on the projection."], "values": {"filled_shells": {"La 5d": {"electrons_per_atom": 2.1, "centre_eV": -2.04, "lower_mark_eV": -6.1, "upper_mark_eV": -0.4}, "La 4f": {"electrons_per_atom": 0.1, "centre_eV": -1.36, "lower_mark_eV": -4.3, "upper_mark_eV": -0.1}, "Rh 4d": {"electrons_per_atom": 8.4, "centre_eV": -2.66, "lower_mark_eV": -5.0, "upper_mark_eV": -1.2}, "Pd 4d": {"electrons_per_atom": 9.2, "centre_eV": -3.99, "lower_mark_eV": -6.2, "upper_mark_eV": -2.1}, "Ga 4s": {"electrons_per_atom": 1.1, "centre_eV": -6.95, "lower_mark_eV": -9.4, "upper_mark_eV": -2.7}, "Ga 4p": {"electrons_per_atom": 2.0, "centre_eV": -3.53, "lower_mark_eV": -7.8, "upper_mark_eV": -0.7}}, "states_at_the_fermi_level_per_eV_per_atom": 0.43, "mean_states_per_eV_per_atom_in_ranges_from_the_fermi_level": {"−1.5 to 0 eV": 0.49, "−0.3 to 0 eV": 0.4, "0 to 0.3 eV": 0.46, "0 to 1.5 eV": 0.45}, "shares_at_the_fermi_level_percent": {"Ga 4p": 32, "Rh 4d": 32, "La 5d": 16, "Pd 4d": 6, "Ga 4s": 5, "La 4f": 4, "the rest": 6}, "states_at_the_fermi_level_per_eV_per_atom_of_its_element": {"La 5d": 0.55, "La 4f": 0.14, "Rh 4d": 0.55, "Pd 4d": 0.21, "Ga 4s": 0.044, "Ga 4p": 0.28}}, "structure": {"cell": {"a": 4.248, "c": 27.008}, "sites": [["La", "3a", 0, 0, 0], ["Rh", "6c", 0, 0, 0.2276], ["Pd", "3b", 0, 0, 0.5], ["Ga", "6c", 0, 0, 0.1298], ["Ga", "6c", 0, 0, 0.4042]], "relaxed_in": "r²SCAN", "starting_structure": "a calculated one from the Alexandria database"}, "ground_state": {"method": "r²SCAN", "program": "our DFT code", "energy_above_hull_meV_per_atom": 80, "magnetic_order": "none"}, "notes_on_the_results": {"notes": ["Within 1.5 eV of the Fermi level the density of states, per eV and atom and averaged over about 0.1 eV, is highest (0.86) at the lower end of that range. Within 1.5 eV of the Fermi level it is lowest (0.32) at the upper end of that range."]}, "run_times": {"this_property": ["Our DFT code, r²SCAN single point with density of states (8 atoms, 10×10×10 k-mesh, 18×18×18 k-mesh for the density of states): 22 s on 16 vCPUs (AMD EPYC)."]}}